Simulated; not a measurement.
{"material": "P4/mbm Hf₃Ge₂(100) on R-3m PtCoO₂(0001)", "family": "joints between two conductors", "design": {"substrate": "PtCoO2", "film": "Hf3Ge2", "fit": 1}, "method": "One abrupt interface between two stoichiometric slabs in vacuum, at 0 K, with the film strained to the substrate. Indices are on the axes of each space group's standard setting. Each crystal was relaxed beforehand in r²SCAN+rVV10 in VASP. The learned potential PET-MAD ranked its faces and endings, and with D3 chose the arrangement, and but for magnetic metals and some other magnets set the film's thinning and inner displacements and each slab's far face, which DFT holds as they are. r²SCAN+rVV10 in our DFT code (PAW, 480 eV, dipole correction) relaxed up to 6 Å on each side of the interface, and the same atoms of each slab alone, for up to three pairs of endings. The values are those of the pair with the highest work of separation less the cost of its two cuts, which is the potential's less what the bare slabs gain in DFT.", "check_against_measurements": {"summary": "The works were compared with published values for 30 pairs. The 6 pairs of solid elements, whose values rest on estimated surface energies, were 0.27 J/m² off (root mean square), but the 24 of a metal on a carbide, nitride or boride, mostly measured as liquid drops and then raised by 28% (the median by which the solid metals' calculated surface energies exceed their liquids' measured surface tensions), were 1.3 J/m² too high on average, and their differences hardly beat predicting none (1.15 against 1.26 J/m²). The work functions of 41 faces, nearly all of elements, were 0.31 eV off, and 0.11 eV too low on average. Works between other compounds, and the distance, are unchecked. About a fifth of the library was added after this comparison: most of its magnets, ordered alloys and semimetals, every crystal of over 24 atoms, and those with Pr, Nd or a noble gas.", "properties": {"work of separation": {"bar": "missed, with an error in a change of 1.18 J/m², against a bar of 0.45 and 1.44 for predicting no change", "least_change_taken_as_resolved": "1.45 J/m²"}, "contact potential": {"bar": "missed, with an error in a change of 0.41 eV, against a bar of 0.30 and 0.82 for predicting no change", "least_change_taken_as_resolved": "0.45 eV"}}}, "warnings": ["Nothing tests how far the two crystals would react in time, or whether this interface could be grown. Other faces, endings or oxygen contents can give very different values."], "caution": "Some of these results are doubtful; see the notes after them.", "substrate": {"formula": "PtCoO2", "space_group": "R-3m", "lattice_lengths_A": [2.815, 2.815, 17.819], "face": "(0001)", "cells_in_the_ending": 1, "outer_planes_before_relaxing": "Pt, O at 2.0 Å, Co at 3.0 Å", "on_the_relaxed_bare_face": "each element's outermost atom lies at a depth of 0.0 Å for Pt, 2.0 Å for O and 3.0 Å for Co", "bare_work_function_eV": 5.28}, "film": {"formula": "Hf3Ge2", "space_group": "P4/mbm", "lattice_lengths_A": [7.088, 7.088, 3.684], "face": "(100)", "cells_in_the_ending": 1, "outer_planes_before_relaxing": "Hf, HfGe at 1.1 Å, HfGe at 2.5 Å", "on_the_relaxed_bare_face": "each element's outermost atom lies at a depth of 0.0 Å for Hf and 0.7 Å for Ge", "note": "The lattice lengths are the unstrained crystal's, and the bare levels the strained film's.", "bare_work_function_eV": 3.45}, "fit": "4 cells of Hf₃Ge₂(100) on 15 of PtCoO₂(0001), with [012] along [52-70], in 103.0 Å² and 200 atoms; the film is strained by −0.7% and −0.7% in the plane and +0.7% along its normal", "values": {"work_of_separation_J_per_m2": 6.23, "shortest_distance_across_A": 2.45, "contact_potential_eV": -1.82}, "standard_errors": {}, "definitions": {"work_of_separation_J_per_m2": "The energy to part the interface into two relaxed slabs, with the film still strained.", "shortest_distance_across_A": "The shortest distance between an atom of the substrate and one of the film.", "contact_potential_eV": "The film's work function less the substrate's, on the bare faces that join."}, "search": ["the learned potential PET-MAD, with D3's dispersion, relaxed 32 placings of 4 pairs of endings, and has a work of separation of 6.06 J/m² for this one", "PtCoO₂ ends, before relaxing and in one cell of its face, in Pt, O at 2.0 Å, Co at 3.0 Å", "Hf₃Ge₂ ends, before relaxing and in one cell of its face, in Hf, HfGe at 1.1 Å, HfGe at 2.5 Å"], "other_endings": ["in the same DFT with Hf₃Ge₂ ending in HfGe, HfGe at 1.6 Å, Hf at 2.6 Å, which ranks 0.99 J/m² behind: contact potential −1.13 eV and work of separation 5.25 J/m², with a bare work function of 4.15 eV for Hf₃Ge₂ and Ge–Pt nearest across (its joined cell's furthest atom, of Pt, moved 1.52 Å; less sure, for a rearranged joined cell and the start of a reaction or of mixing)"], "bonding": "shortest distance across 2.45 Å (Hf–Pt, the film's atom first); contacts within 1.17 times their covalent radii and 0.7 Å of both atoms' shortest: Hf–Pt 30.1 per nm² at 2.45–3.05 Å, Ge–Pt 7.8 per nm² at 2.45–2.96 Å", "structure": {"cell_A": [[-2.815, 9.753, 0.0], [-9.854, -2.438, 0.0], [0.0, 0.0, 38.4]], "symbols": "O Co O Pt O Co O Pt O Co O Pt O Co O Pt O Co O Pt O Co O Pt O Co O Pt O Co O Pt O Co O Pt O Co O Pt O Co O Pt O Co O Pt O Co O Pt O Co O Pt O Co O Pt O Co O Pt O Co O Pt O Co O Pt O Co O Pt O Co O Pt O Co O Pt O Co O Pt O Co O Pt O Co O Pt O Co O Pt O Co O Pt O Co O Pt O Co O Pt O Co O Pt O Co O Pt Ge Hf Hf Ge Hf Ge Hf Hf Ge Hf Ge Hf Hf Ge Hf Ge Hf Hf Ge Hf Ge Hf Hf Ge Hf Ge Hf Hf Ge Hf Ge Hf Hf Ge Hf Ge Hf Hf Ge Hf Ge Hf Hf Ge Hf Ge Hf Hf Ge Hf Ge Hf Hf Ge Hf Ge Hf Hf Ge Hf Ge Hf Hf Ge Hf Ge Hf Hf Ge Hf Ge Hf Hf Ge Hf Ge Hf Hf Ge Hf", "substrate_atoms": 120, "positions_from_the_learned_potential_A": [[-7.04, 0.81, 6.78], [-8.44, 1.62, 7.65], [-9.85, 2.44, 8.64], [-9.85, 2.44, 10.61], [-9.85, 2.45, 12.62], [-7.05, 0.83, 13.58], [-8.45, 1.64, 14.53], [-8.39, 2.09, 17.32], [-8.44, 3.25, 6.78], [-9.85, 4.06, 7.65], [-11.26, 4.87, 8.64], [-11.26, 4.88, 10.61], [-11.26, 4.88, 12.61], [-8.45, 3.26, 13.59], [-9.85, 4.1, 14.52], [-9.74, 4.26, 16.77], [-9.85, 5.69, 6.78], [-11.26, 6.5, 7.65], [-12.67, 7.31, 8.64], [-2.82, 9.75, 10.61], [-2.82, 9.74, 12.6], [-9.86, 5.7, 13.56], [-11.26, 6.52, 14.54], [-11.12, 6.66, 16.69], [-4.22, 0.81, 6.78], [-5.63, 1.62, 7.65], [-7.04, 2.44, 8.64], [-7.04, 2.44, 10.61], [-7.04, 2.45, 12.61], [-4.23, 0.81, 13.6], [-5.63, 1.62, 14.53], [-5.86, 1.14, 17.39], [-5.63, 3.25, 6.78], [-7.04, 4.06, 7.65], [-8.44, 4.87, 8.64], [-8.45, 4.88, 10.61], [-8.44, 4.89, 12.61], [-5.63, 3.24, 13.56], [-7.02, 4.08, 14.55], [-6.98, 4.29, 16.69], [-7.04, 5.69, 6.78], [-8.44, 6.5, 7.65], [-9.85, 7.31, 8.64], [-9.85, 7.31, 10.61], [-9.85, 7.33, 12.6], [-7.02, 5.69, 13.56], [-8.44, 6.51, 14.47], [-8.44, 6.53, 16.57], [-8.44, 8.13, 6.78], [-7.04, -0.81, 7.65], [-8.44, -0.0, 8.64], [-8.45, -0.0, 10.61], [-8.46, 0.01, 12.61], [-8.45, 8.14, 13.58], [-7.08, -0.79, 14.52], [-7.9, -0.34, 16.51], [-1.41, 0.81, 6.78], [-2.81, 1.62, 7.65], [-4.22, 2.44, 8.64], [-4.22, 2.44, 10.61], [-4.22, 2.43, 12.61], [-1.44, 0.8, 13.54], [-2.82, 1.62, 14.51], [-2.74, 1.74, 17.85], [-2.81, 3.25, 6.78], [-4.22, 4.06, 7.65], [-5.63, 4.87, 8.64], [-5.63, 4.88, 10.61], [-5.62, 4.87, 12.6], [-2.8, 3.23, 13.57], [-4.21, 4.01, 14.51], [-4.52, 3.21, 16.4], [-4.22, 5.69, 6.78], [-5.63, 6.5, 7.65], [-7.04, 7.31, 8.64], [-7.04, 7.31, 10.61], [-7.04, 7.32, 12.62], [-4.2, 5.69, 13.56], [-5.61, 6.48, 14.52], [-4.79, 6.0, 16.51], [-5.63, 8.13, 6.78], [-4.22, -0.81, 7.65], [-5.63, -0.0, 8.64], [-5.63, -0.0, 10.61], [-5.64, 0.0, 12.62], [-5.63, 8.13, 13.6], [-4.23, -0.81, 14.58], [-4.29, -0.95, 16.85], [-8.44, -1.63, 6.78], [-9.85, -0.81, 7.65], [-1.41, 2.44, 8.64], [-1.41, 2.44, 10.61], [-1.4, 2.44, 12.6], [-8.45, -1.62, 13.54], [-9.88, -0.82, 14.48], [-0.61, 0.99, 16.35], [-9.85, 0.81, 6.78], [-1.41, 4.06, 7.65], [-2.81, 4.87, 8.64], [-2.82, 4.88, 10.61], [-2.8, 4.87, 12.61], [-9.85, 0.84, 13.58], [-1.4, 4.08, 14.56], [-1.29, 4.25, 16.74], [-11.26, 3.25, 6.78], [-2.81, 6.5, 7.65], [-4.22, 7.31, 8.64], [-4.22, 7.31, 10.61], [-4.22, 7.31, 12.62], [-11.26, 3.27, 13.59], [-2.81, 6.51, 14.53], [-2.43, 6.77, 17.32], [-2.81, 8.13, 6.78], [-4.22, 8.94, 7.65], [-2.81, -0.0, 8.64], [-2.82, -0.0, 10.61], [-2.84, -0.02, 12.61], [-2.83, 8.12, 13.59], [-4.23, 8.94, 14.53], [-4.5, 8.53, 17.38], [-8.62, 2.54, 31.62], [-6.09, 3.26, 31.19], [-7.75, 0.4, 30.21], [-6.89, 5.55, 30.01], [-8.19, 3.29, 28.96], [-9.5, 1.02, 28.08], [-5.45, 4.38, 27.82], [-7.21, 1.33, 26.64], [-7.74, 4.08, 26.37], [-9.95, 0.23, 25.44], [-8.65, 2.49, 24.51], [-6.01, 3.4, 24.23], [-7.77, 0.38, 23.05], [-6.91, 5.54, 22.83], [-8.25, 3.33, 21.82], [-9.59, 1.09, 20.9], [-5.46, 4.43, 20.79], [-7.23, 1.37, 19.63], [-7.61, 4.1, 19.09], [-9.91, 0.12, 18.26], [-5.45, 0.71, 31.62], [-2.93, 1.43, 31.19], [-7.39, 8.33, 30.21], [-3.72, 3.72, 30.01], [-5.02, 1.46, 28.96], [-6.33, -0.8, 28.08], [-2.28, 2.55, 27.82], [-4.04, -0.5, 26.64], [-4.57, 2.25, 26.37], [-6.78, -1.6, 25.44], [-5.49, 0.66, 24.51], [-2.84, 1.58, 24.23], [-7.42, 8.28, 23.1], [-3.73, 3.71, 22.83], [-5.02, 1.45, 21.91], [-6.24, -0.81, 20.93], [-2.32, 2.49, 20.76], [-3.92, -0.29, 19.47], [-4.72, 2.35, 19.3], [-6.61, -1.56, 18.24], [-5.1, 8.64, 31.62], [-12.43, 6.92, 31.19], [-4.23, 6.5, 30.21], [-0.55, 1.89, 30.01], [-1.86, -0.37, 28.96], [-5.98, 7.12, 28.08], [-8.97, -1.71, 27.82], [-3.69, 7.42, 26.64], [-1.4, 0.42, 26.37], [-6.43, 6.33, 25.44], [-5.13, 8.58, 24.51], [-12.35, 7.06, 24.23], [-4.23, 6.47, 23.05], [-0.55, 1.87, 22.83], [-1.87, -0.37, 21.91], [-6.03, 7.2, 20.93], [-8.92, -1.7, 20.79], [-3.65, 7.43, 19.63], [-1.24, 0.34, 19.31], [-6.5, 6.51, 18.24], [-11.79, 4.37, 31.62], [-9.26, 5.09, 31.19], [-10.91, 2.23, 30.21], [-10.05, 7.38, 30.01], [-11.36, 5.11, 28.96], [-2.81, 5.29, 28.08], [-8.61, 6.21, 27.82], [-10.38, 3.16, 26.64], [-10.9, 5.9, 26.37], [-3.27, 4.5, 25.44], [-1.97, 6.75, 24.51], [-9.18, 5.23, 24.23], [-10.95, 2.17, 23.1], [-10.05, 7.36, 22.83], [-11.29, 5.09, 21.82], [-2.71, 5.25, 20.9], [-8.63, 6.18, 20.68], [-10.31, 3.27, 19.18], [-10.95, 6.02, 19.09], [-3.38, 4.47, 18.26]], "relaxed_positions_A": [[-7.04, 0.81, 6.78], [-8.44, 1.62, 7.65], [-9.85, 2.44, 8.64], [-9.85, 2.44, 10.61], [-9.85, 2.45, 12.62], [-7.05, 0.83, 13.59], [-8.46, 1.66, 14.57], [-8.48, 2.0, 17.02], [-8.44, 3.25, 6.78], [-9.85, 4.06, 7.65], [-11.26, 4.87, 8.64], [-11.26, 4.88, 10.61], [-11.26, 4.88, 12.62], [-8.45, 3.26, 13.6], [-9.85, 4.09, 14.55], [-9.74, 4.26, 16.82], [-9.85, 5.69, 6.78], [-11.26, 6.5, 7.65], [-12.67, 7.31, 8.64], [-2.82, 9.75, 10.61], [-2.82, 9.74, 12.61], [-9.86, 5.69, 13.59], [-11.26, 6.52, 14.57], [-11.14, 6.62, 16.73], [-4.22, 0.81, 6.78], [-5.63, 1.62, 7.65], [-7.04, 2.44, 8.64], [-7.04, 2.44, 10.61], [-7.05, 2.45, 12.62], [-4.23, 0.81, 13.6], [-5.64, 1.61, 14.56], [-5.93, 1.18, 17.17], [-5.63, 3.25, 6.78], [-7.04, 4.06, 7.65], [-8.44, 4.87, 8.64], [-8.45, 4.88, 10.61], [-8.45, 4.88, 12.62], [-5.64, 3.23, 13.57], [-7.02, 4.07, 14.56], [-7.0, 4.22, 16.73], [-7.04, 5.69, 6.78], [-8.44, 6.5, 7.65], [-9.85, 7.31, 8.64], [-9.85, 7.31, 10.61], [-9.85, 7.32, 12.61], [-7.03, 5.68, 13.57], [-8.44, 6.51, 14.52], [-8.43, 6.51, 16.62], [-8.44, 8.13, 6.78], [-7.04, -0.81, 7.65], [-8.44, -0.0, 8.64], [-8.45, -0.0, 10.61], [-8.46, 0.01, 12.61], [-8.45, 8.14, 13.59], [-7.08, -0.8, 14.52], [-7.92, -0.46, 16.49], [-1.41, 0.81, 6.78], [-2.81, 1.62, 7.65], [-4.22, 2.44, 8.64], [-4.22, 2.44, 10.61], [-4.23, 2.42, 12.61], [-1.44, 0.8, 13.56], [-2.82, 1.62, 14.52], [-2.74, 1.74, 17.85], [-2.81, 3.25, 6.78], [-4.22, 4.06, 7.65], [-5.63, 4.87, 8.64], [-5.63, 4.88, 10.61], [-5.62, 4.87, 12.61], [-2.8, 3.22, 13.57], [-4.21, 4.02, 14.52], [-4.48, 3.16, 16.36], [-4.22, 5.69, 6.78], [-5.63, 6.5, 7.65], [-7.04, 7.31, 8.64], [-7.04, 7.31, 10.61], [-7.04, 7.32, 12.62], [-4.21, 5.7, 13.57], [-5.62, 6.48, 14.52], [-4.87, 5.91, 16.48], [-5.63, 8.13, 6.78], [-4.22, -0.81, 7.65], [-5.63, -0.0, 8.64], [-5.63, -0.0, 10.61], [-5.64, -0.0, 12.62], [-5.63, 8.13, 13.6], [-4.22, -0.81, 14.59], [-4.28, -0.91, 16.85], [-8.44, -1.63, 6.78], [-9.85, -0.81, 7.65], [-1.41, 2.44, 8.64], [-1.41, 2.44, 10.61], [-1.4, 2.44, 12.61], [-8.45, -1.63, 13.55], [-9.88, -0.83, 14.51], [-0.64, 0.96, 16.34], [-9.85, 0.81, 6.78], [-1.41, 4.06, 7.65], [-2.81, 4.87, 8.64], [-2.82, 4.88, 10.61], [-2.8, 4.88, 12.62], [-9.85, 0.84, 13.59], [-1.41, 4.07, 14.55], [-1.33, 4.19, 16.68], [-11.26, 3.25, 6.78], [-2.81, 6.5, 7.65], [-4.22, 7.31, 8.64], [-4.22, 7.31, 10.61], [-4.22, 7.31, 12.62], [-11.26, 3.27, 13.6], [-2.79, 6.51, 14.57], [-2.46, 6.66, 17.04], [-2.81, 8.13, 6.78], [-4.22, 8.94, 7.65], [-2.81, -0.0, 8.64], [-2.82, -0.0, 10.61], [-2.83, -0.01, 12.62], [-2.83, 8.12, 13.61], [-4.24, 8.92, 14.56], [-4.45, 8.46, 17.16], [-8.58, 2.61, 31.57], [-6.05, 3.32, 31.14], [-7.7, 0.47, 30.16], [-6.84, 5.61, 29.96], [-8.15, 3.35, 28.9], [-9.45, 1.09, 28.03], [-5.4, 4.44, 27.77], [-7.17, 1.39, 26.59], [-7.69, 4.14, 26.32], [-9.91, 0.29, 25.38], [-8.61, 2.55, 24.45], [-5.97, 3.47, 24.18], [-7.74, 0.44, 23.0], [-6.86, 5.6, 22.76], [-8.22, 3.39, 21.76], [-9.55, 1.12, 20.85], [-5.42, 4.49, 20.69], [-7.27, 1.41, 19.45], [-7.67, 4.14, 19.08], [-9.9, 0.12, 18.24], [-5.41, 0.78, 31.57], [-2.88, 1.49, 31.14], [-7.35, 8.39, 30.16], [-3.67, 3.78, 29.96], [-4.98, 1.52, 28.9], [-6.29, -0.74, 28.03], [-2.24, 2.62, 27.77], [-4.0, -0.44, 26.59], [-4.53, 2.31, 26.32], [-6.74, -1.54, 25.38], [-5.44, 0.72, 24.45], [-2.8, 1.64, 24.18], [-7.37, 8.36, 23.04], [-3.69, 3.76, 22.76], [-4.98, 1.52, 21.84], [-6.23, -0.71, 20.88], [-2.29, 2.52, 20.67], [-3.89, -0.27, 19.44], [-4.75, 2.36, 19.18], [-6.58, -1.5, 18.25], [-5.06, 8.7, 31.57], [-12.39, 6.98, 31.14], [-4.18, 6.56, 30.16], [-0.51, 1.95, 29.96], [-1.81, -0.31, 28.9], [-5.93, 7.18, 28.03], [-8.92, -1.65, 27.77], [-3.65, 7.48, 26.59], [-1.36, 0.48, 26.32], [-6.39, 6.39, 25.38], [-5.09, 8.64, 24.45], [-12.3, 7.12, 24.18], [-4.18, 6.52, 23.0], [-0.52, 1.93, 22.76], [-1.82, -0.3, 21.85], [-5.93, 7.24, 20.88], [-8.88, -1.65, 20.69], [-3.59, 7.41, 19.45], [-1.2, 0.32, 19.18], [-6.44, 6.55, 18.25], [-11.74, 4.43, 31.57], [-9.22, 5.15, 31.14], [-10.87, 2.29, 30.16], [-10.01, 7.44, 29.96], [-11.32, 5.18, 28.9], [-2.77, 5.35, 28.03], [-8.57, 6.27, 27.77], [-10.33, 3.22, 26.59], [-10.86, 5.97, 26.32], [-3.22, 4.56, 25.38], [-1.92, 6.81, 24.45], [-9.13, 5.3, 24.18], [-10.89, 2.25, 23.05], [-10.01, 7.42, 22.76], [-11.24, 5.14, 21.76], [-2.69, 5.29, 20.85], [-8.56, 6.29, 20.61], [-10.32, 3.23, 19.13], [-10.87, 5.98, 19.08], [-3.39, 4.49, 18.24]], "largest_force_eV_per_A": 0.038}, "notes_on_the_results": {"warnings": ["The joined cell has rearranged, moving an atom of Pt in PtCoO₂ by 1.3 Å, and another search could end elsewhere.", "The crystals have begun to react or mix, and the values include that. These atoms have lost at least half of their shortest bonds to their own crystal, and are bonded to the other: 3 Pt of PtCoO₂ (from O to Ge)."]}, "run_times": ["structure search with the learned potential PET-MAD and D3 (200 atoms): 427 s on 16 vCPUs (AMD EPYC).", "r²SCAN+rVV10 relaxation of a slab in our DFT code, 5 runs (80 to 200 atoms): 247 to 2,797 s each on 16 vCPUs (Intel Xeon).", "r²SCAN+rVV10 single point of a slab in our DFT code, 2 runs (200 atoms): 603 to 909 s each on 60 vCPUs (AMD EPYC, Intel Xeon).", "r²SCAN+rVV10 single point of a slab in our DFT code, 3 runs (80 to 120 atoms): 276 to 478 s each on 16 vCPUs (Intel Xeon)."]}